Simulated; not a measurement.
{"formula": "Cu2HgSiS4", "space_group": "Pmn2_1", "property": "vacancy", "of": {"defect": "Cu vacancy", "charge": 0}, "method": {"name": "r²SCAN supercell, relaxed in a fixed cell", "program": "dft", "known_error": "In 25 pure metals the vacancy's energy was 0.3 eV from the measured one on average and up to 1.1 eV off, and five vacancies other than O's in compounds with a gap were 0.2 to 1.1 eV too low; no alloy or metallic compound was checked, and of magnetic compounds only two oxides, whose O vacancies were 0.3 and 0.9 eV too high."}, "notes": ["It is in a supercell of 64 atoms that repeats every 11.8 Å.", "In the compound the chemical potential of Cu is at most its element's, and wherever it is lower, the vacancy costs less by as much.", "This functional tends to spread holes that may really be localised, with a distortion and a deep level, and no starting structure was made to localise one.", "Only the neutral defect was calculated, though in a crystal with a gap a charged one may cost less.", "The values leave out spin–orbit coupling.", "The remaining notes are on the crystal's structure and ground state.", "r²SCAN puts Cu's and Ag's filled d levels too high, so such a compound's gap is typically 0.6 to 1.1 eV too narrow, and can close."], "caution": "Some of these results are doubtful; see the notes after them.", "structure": {"cell": {"a": 7.609, "b": 6.447, "c": 6.266}, "sites": [["Cu", "4b", 0.2489, 0.1734, 0], ["Hg", "2a", 0, 0.3478, 0.4948], ["Si", "2a", 0, 0.6813, 0.0055], ["S", "2a", 0, 0.3576, 0.0893], ["S", "2a", 0, 0.7116, 0.6647], ["S", "4b", 0.2228, 0.8407, 0.1362]], "relaxed_in": "r²SCAN", "starting_structure": "a calculated one from the Materials Project"}, "values": {"formation_energy_with_its_atom_put_in_its_element_eV": 0.5, "the_same_with_no_atom_moved_eV": 0.7, "element_as": "fcc Cu (space group Fm-3m)", "change_of_net_moment_muB": null}, "ground_state": {"method": "r²SCAN", "program": "dft", "energy_above_hull_meV_per_atom": 0, "magnetic_order": "none"}, "notes_on_the_results": {"notes": ["Relaxing moves the nearest atoms: 4 S by 0.04 Å inwards on average.", "It has no moment in this cell, where both spins share an odd number of electrons equally, though a lone vacancy would have at least one unpaired. The crystal's gap in r²SCAN is 0.74 eV, and the vacancy leaves 1.0 holes in the valence band or near it. Electrons or holes crowd the band of so small a cell, and an estimate of that, 0.12 eV, has been taken off the energy. Even so, the vacancy's energy can lie 0.5 eV from a lone one's.", "A learned potential (PET-OMat) gave DFT its first guess, and found no other low minimum by pushing the atoms around this vacancy."]}, "run_times": {"this_property": ["The learned potential PET-OMat, relaxations of a supercell with a vacancy (63 atoms, 1 defect position): 29 s on 16 vCPUs (Intel Xeon).", "r²SCAN relaxation in a fixed cell, 2 runs (2×2×2 k-mesh): 30 s (63 atoms, 4 steps) and 37 s (64 atoms, 5 steps) on 16 vCPUs (AMD EPYC).", "r²SCAN single point, 4 runs (63 atoms): from 27 s (2×2×2 k-mesh) to 1.9 min (45 k-points) on 16 vCPUs (AMD EPYC), summing to 3.8 min.", "r²SCAN single point, 2 runs (16 atoms): 13 s (32 k-points) and 43 s (180 k-points) on 4 vCPUs (AMD EPYC).", "Together these used 90 vCPU-minutes.", "Its runs, timed or not, include those on the perfect crystal, but not any shared ones behind its element's energy."]}}